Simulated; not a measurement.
{"formula": "C3H5N5O3Zn", "space_group": "Cc", "property": "Pockels effect", "method": {"name": "r²SCAN perturbation theory for χ⁽²⁾, the Raman tensors and the Born charges, and r²SCAN+rVV10 finite displacements for the vibrations at Γ, in a clamped cell at 0 K and at low optical frequency", "program": "The DFT code, with our own scripts for combining those by Veithen, Gonze and Ghosez's formula", "known_error": "The error of these figures isn't known, since our tests against measurement counted no such run."}, "notes": ["The groups that contain hydrogen are held in one orientation here. In a real crystal such groups often turn or are disordered, which can average their share of the effect away.", "r²SCAN can make the gap of an oxide of Zn far too narrow and the electrons' response too large, as in our tests it made ZnO's d₃₃ three times what Zu et al. (arXiv:2304.14532) measured.", "The remaining notes are on the crystal's structure and ground state.", "The gap in r²SCAN+rVV10 is typically 20 to 30% too narrow, by our tests."], "caution": "Some of these results are doubtful; see the notes after them.", "structure": {"cell": {"a": 9.452, "b": 9.374, "c": 7.844, "beta": 113.2}, "sites": [["Zn", "4a", 0.0001, 0.0876, -0.0004], ["C", "4a", 0.0308, 0.3573, 0.8279], ["C", "4a", 0.2758, 0.2197, 0.2597], ["C", "4a", 0.3125, 0.0143, 0.6742], ["O", "4a", 0.1713, 0.3396, 0.89], ["O", "4a", 0.1874, 0.3143, 0.2716], ["O", "4a", 0.2642, 0.1327, 0.6071], ["N", "4a", 0.2169, 0.0934, 0.175], ["N", "4a", 0.3651, 0.4183, 0.6506], ["N", "4a", 0.4309, 0.2451, 0.3338], ["N", "4a", 0.4461, 0.4035, 0.8494], ["N", "4a", 0.4678, 0.0137, 0.2503], ["H", "4a", 0.0417, 0.4348, 0.2476], ["H", "4a", 0.0444, 0.1535, 0.3749], ["H", "4a", 0.2961, 0.3303, 0.6046], ["H", "4a", 0.2962, 0.4936, 0.125], ["H", "4a", 0.3753, 0.347, 0.8951]], "relaxed_in": "r²SCAN+rVV10", "starting_structure": "a measured one from the Crystallography Open Database"}, "values": {"largest_r_pm_per_V": null, "largest_n3r_pm_per_V": null, "largest_n3r_over_the_permittivity_along_the_field_pm_per_V": null}, "ground_state": {"method": "r²SCAN+rVV10", "program": "dft", "energy_above_hull_meV_per_atom": 60, "magnetic_order": "none"}, "notes_on_the_results": {"notes": ["This run failed a check, so its figures are only in these notes, as calculated, and aren't given as values. The polar vibrations' springs are so weak, above all that of the one at 31 cm⁻¹, that an error of 0.06 eV/Å² in the force constants could change the result by more than a quarter. That vibration's kinetic energy is 70% O, 15% C and 14% N.", "The electrons' response keeps r²SCAN's own gap, which is about 5.2 eV on its k-mesh, though a mesh can miss the band edges. The cell is clamped, as above its acoustic resonances, so the part that a piezoelectric strain adds is left out.", "r in pm/V, with its electrons' and its ions' parts in brackets, and x along a, y along b and z normal to both: r₄₂ = −2.19 (+0.72, −2.92), r₆₂ = +1.47 (+1.00, +0.48), r₂₁ = +1.03 (+1.09, −0.06), r₁₃ = −1.01 (−0.71, −0.31), r₅₃ = +0.97 (−0.11, +1.08), r₅₁ = −0.95 (−0.79, −0.16), and the other independent entries are smaller.", "The largest coefficient for any polarisation of the light and direction of the field is 2.85 pm/V, for light polarised at θ = 54° from z and φ = 119° from x, and a field at θ = 90° from z and φ = 112° from x. The clamped permittivity along that field is 5.26.", "Of that coefficient, taken as positive, the electrons give +0.24 pm/V and the ions +2.60. The ions' largest part comes from the vibration at 31 cm⁻¹ (+2.26 pm/V, with its kinetic energy 70% on O, 15% on C and 14% on N). With the force constants stiffer by an assumed error of 0.06 eV/Å², the largest r would be about 1.55 pm/V. With them as much softer, it could change far more.", "The electrons' refractive index n at low frequency is 1.530 for light polarised along c; 1.710 along b; 1.766 at θ = 66° from z and φ = 0° from x (x lies along a, and z is normal to a and b). A field E changes the refractive index n by −n³rE/2.", "The product n³r reaches 12.2 pm/V, for about the same light and field as r.", "The ratio of n³r to the clamped permittivity along the field reaches 2.32 pm/V, for about the same light and field as r."]}, "run_times": {"this_property": ["r²SCAN DFPT Raman tensors and χ⁽²⁾ with their ground state (34 atoms, 18 k-points, 3×3×3 k-mesh for the density and further k-points of its own for the field's response): 53 s on 16 vCPUs (Intel Xeon).", "r²SCAN+rVV10 finite-difference Γ-point phonons with their ground state (34 atoms, 36 k-points): 6.0 min on 16 vCPUs (AMD EPYC).", "r²SCAN DFPT permittivity and Born charges with their ground state (34 atoms, 36 k-points, further k-points of its own for the field's response): 34 s on 4 vCPUs (Intel Xeon 6975P-C).", "Together these used 1.9 vCPU-hours."]}}